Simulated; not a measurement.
{"formula": "MgPo", "space_group": "F-43m", "property": "refractive index and optical absorption", "method": {"name": "r²SCAN with spin–orbit coupling, by independent particles, with the shift that would give HSE06's gap without the coupling, and without excitons, local fields or phonons", "program": "dft", "known_error": "In our tests it missed 15 measured gaps of compounds of Tl, Pb or Bi by 0.4 eV on average, mostly too low, and eight refractive indices were 4% too high."}, "notes": ["Each transition is smeared by 0.1 eV, which limits how well an onset is placed.", "The remaining notes are on the crystal's structure and ground state.", "Nearly all the compounds of Po from which the hull is built are copies of like elements' compounds, so a missing competing phase is likelier than usual.", "Without spin–orbit coupling, the gap in r²SCAN+rVV10 of a compound of Pb, Bi or Po can be far wider than the real one, as it is in PbTe and Bi₂Te₃.", "With spin–orbit coupling a gap in r²SCAN+rVV10 is usually too narrow, so it needn't be nearer the real one than the gap without."], "caution": "Some of these results are doubtful; see the notes after them.", "values": {"refractive_index_at_long_wavelengths": 2.58, "electronic_permittivity": 6.68, "refractive_index_at_589_nm": 2.82, "abbe_number": null, "onset_of_direct_absorption_at_1_per_μm_eV": 1.23, "onset_above_band_gap_eV": 0.07, "onset_of_direct_absorption_at_10_per_μm_eV": 2.78, "direct_absorption_at_589_nm_per_μm": 5.0, "efficiency_of_an_ideal_solar_cell_0.5_μm_thick_by_direct_absorption_percent": 30.2}, "structure": {"cell": {"a": 6.626}, "sites": [["Mg", "4a", 0, 0, 0], ["Po", "4c", 0.25, 0.25, 0.25]], "relaxed_in": "r²SCAN+rVV10", "starting_structure": "a guess, made by putting other elements into another crystal's structure, with its cell estimated from like compounds, by learned potentials and a fit to DFT's volumes"}, "ground_state": {"method": "r²SCAN+rVV10", "program": "dft", "energy_above_hull_meV_per_atom": 0, "magnetic_order": "none"}, "notes_on_the_results": {"notes": ["Every transition is moved up by 0.08 eV, which without the coupling would make the least direct gap 1.88 eV, as in HSE06. The coupling narrows r²SCAN's least direct gap by 0.72 eV, to 1.07 eV, which the shift makes 1.16 eV. It narrows r²SCAN's band gap by 0.72 eV, and the same change turns the 1.88 eV in HSE06 into 1.16 eV.", "Up to 8 eV, the mean ε₂, smoothed by 0.1 eV, has peaks of 14 at 4.6 eV and 8.9 at 5.6 eV.", "Light of 589 nm lies above the direct gap, so the index there is the real part of a complex one, which we haven't tested and which can change fast with the wavelength. The index rises by 0.1718 from 656 to 486 nm, for an Abbe number of 10.6, which doesn't count, since the crystal absorbs at or near those wavelengths.", "Sunlight (AM1.5G) offers 42.1 mA/cm² above the band gap of 1.16 eV, of which a film 500 nm thick on a mirror, with no reflection at its front, absorbs 38.2. With only the radiative loss of a perfect absorber with that gap, a film's efficiency would be 30.2%.", "Without the coupling, by the same functional and shift, absorption would reach 1 per μm at 1.91 eV, which is 0.03 eV above its band gap of 1.88 eV; at 589 nm the absorption would be 3.0 per μm and the index 2.81; a film's efficiency would be 23.6%."]}, "run_times": {"this_property": ["r²SCAN single point, 2 runs (2 atoms): 1 s (5×5×5 k-mesh) and 3 s (8×8×8 k-mesh) on 4 vCPUs.", "r²SCAN single point with band energies, 2 runs (2 atoms, 5×5×5 k-mesh): 2 s (bands at 2 k-points) and 4 s (bands at 47 k-points) on 4 vCPUs.", "HSE06 single point with band energies (2 atoms, 5×5×5 k-mesh, bands at 1 k-point): 7 s on 16 vCPUs (AMD EPYC).", "r²SCAN+SOC single point with band energies (2 atoms, 5×5×5 k-mesh, with a search for the band edges over many further k-points): 12 s on 4 vCPUs (Intel Xeon).", "r²SCAN+SOC single point with independent-particle optics (2 atoms, 6×6×6 k-mesh, 36×36×36 k-mesh for the optics, 28 empty bands): 4.3 min on 16 vCPUs (Intel Xeon).", "r²SCAN single point with independent-particle optics, 2 runs (2 atoms, 6×6×6 k-mesh, 14 empty bands): 11 s (k·p interpolation between the k-points) and 4.4 min (36×36×36 k-mesh for the optics) on 4 vCPUs (Intel Xeon).", "Together these used 90 vCPU-minutes."]}}